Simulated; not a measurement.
{"formula": "Pb5(PO4)3Br", "space_group": "P6_3/m", "property": "electric field gradients and quadrupole couplings", "method": {"name": "r²SCAN", "program": "dft", "known_error": "In our tests on 74 crystals, 83 quadrupole couplings of various elements lay typically 10% from the measured ones, and within 25% four times in five, though small ones can be far off."}, "notes": ["The gradients are for atoms at rest. Vzz is the tensor's principal value of largest size. A coupling is the size of eQVzz/h, for the isotope's tabulated quadrupole moment Q (Stone, IAEA, INDC(NDS)-0833, 2021). A site's number counts its element's sites in the structure's order.", "Spin–orbit coupling is left out, which can move the gradients at and beside Pb. In our tests it moved some heavy elements' by next to nothing, and Bi's in Bi₂Se₃ by over half.", "We haven't compared a gradient at Pb1 and Pb2 with measurement, so the known error doesn't cover it.", "The remaining notes are on the crystal's structure and ground state.", "The gap in r²SCAN is typically 20 to 30% too narrow, by our tests.", "With spin–orbit coupling a gap in r²SCAN is usually too narrow, so it needn't be nearer the real one than the gap without."], "caution": "The crystal's structure or ground state is in some doubt; see the notes after the results.", "values": {"sites": {"Pb1": {"Vzz_1e21_V_per_m2": -4.81, "asymmetry": 0.0}, "Pb2": {"Vzz_1e21_V_per_m2": -16.3, "asymmetry": 0.54}, "P": {"Vzz_1e21_V_per_m2": 1.74, "asymmetry": 0.66}, "O1": {"Vzz_1e21_V_per_m2": 8.47, "asymmetry": 0.1, "isotope": "17O", "quadrupole_coupling_size_MHz": 5.24, "highest_NQR_line_MHz": 1.57}, "O2": {"Vzz_1e21_V_per_m2": 7.5, "asymmetry": 0.36, "isotope": "17O", "quadrupole_coupling_size_MHz": 4.64, "highest_NQR_line_MHz": 1.36}, "O3": {"Vzz_1e21_V_per_m2": 7.6, "asymmetry": 0.28, "isotope": "17O", "quadrupole_coupling_size_MHz": 4.71, "highest_NQR_line_MHz": 1.39}, "Br": {"Vzz_1e21_V_per_m2": 1.58, "asymmetry": 0.0, "Vzz_axis": "along c", "isotope": "79Br", "quadrupole_coupling_size_MHz": 11.8, "highest_NQR_line_MHz": 5.9}}}, "structure": {"cell": {"a": 10.145, "c": 7.323}, "sites": [["Pb", "4f", "1/3", "2/3", 0.0063], ["Pb", "6h", 0.265, 0.0129, 0.25], ["P", "6h", 0.4139, 0.3765, 0.25], ["O", "6h", 0.1345, 0.6465, 0.25], ["O", "6h", 0.5335, 0.1261, 0.25], ["O", "12i", 0.0919, 0.3643, 0.5798], ["Br", "2b", 0, 0, 0]], "relaxed_in": "r²SCAN", "starting_structure": "a calculated one from the Materials Cloud three-dimensional crystals database, as copied in the data set Massive Atomic Diversity"}, "ground_state": {"method": "r²SCAN", "program": "dft", "energy_above_hull_meV_per_atom": 0, "magnetic_order": "none"}, "notes_on_the_results": {"notes": ["By Löwdin's projections, Br's p orbital along the axis of Vzz holds 1.80 electrons, and the two across it 1.80 each on average. These counts move charge from anions to cations, so they compare only between sites with like neighbours, and to about 0.03 electron. In our tests an imbalance of under 0.2 electron followed the gradient poorly.", "The remaining notes are on the crystal's structure and ground state.", "The ground state's band edges weren't searched for again with spin–orbit coupling, so its gap with that may be too wide."]}, "run_times": {"this_property": ["r²SCAN single point with electric field gradients (42 atoms, 80 k-points): 12 s on 16 vCPUs (AMD EPYC).", "r²SCAN single point (42 atoms, 80 k-points): 23 s on 16 vCPUs (AMD EPYC).", "Together these used 9.3 vCPU-minutes."]}}